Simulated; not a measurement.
{"formula": "Ba2Al2O5", "space_group": "Imma", "property": "point defect", "of": {"defect": "K on Ba's site"}, "method": {"name": "r²SCAN supercell at one k-point, searched from several starting structures in PBEsol, corrected for its size, and set against HSE06's band edges", "program": "VASP 6.6.1, with our DFT code for the band edges and the permittivity, and pydefect 0.10.1 for the correction", "known_error": "Twenty-four acceptors' levels were 0.26 eV from measured ones on average, and mostly too deep; formation energies were 0.5 eV off for Schottky and Frenkel pairs, nearly all in halides, and a like calculation of neutral oxygen vacancies was 0.8 eV off."}, "notes": ["Charges from +1 to −1 were calculated, in a supercell of 90 atoms whose images lie 11.7 Å apart. There, at one mean-value k-point, away from Γ, VASP relaxed eight defect structures with PBEsol, and then, with r²SCAN, the best at each charge that the defect held. A relaxation stops, often at its first step in the second functional, once it is predicted to gain under 4 meV more in the first or 8 meV in the second, and that gain is counted. One that runs out of steps may have up to 50 meV left. The size correction (after Kumagai and Oba) uses a static permittivity of 20 to 25 by axis.", "Only the nearest neighbours are listed, so longer bonds may be left out.", "The remaining notes are on the crystal's structure and ground state.", "The gap in r²SCAN is typically 20 to 30% too narrow, by our tests."], "caution": "Some of these results are doubtful; see the notes after them.", "values": {"stable_charges": null, "transition_levels": null, "formation_energy_with_fermi_level_at_valence_band_top_eV": null, "formation_energy_with_fermi_level_in_mid_gap_eV": null}, "structure": {"cell": {"a": 5.687, "b": 14.811, "c": 5.812}, "sites": [["Ba", "8h", 0, 0.1184, 0.5072], ["Al", "4a", 0, 0, 0], ["Al", "4e", 0, 0.25, 0.0748], ["O", "4c", 0.25, 0.25, 0.25], ["O", "8g", 0.25, 0.0063, 0.25], ["O", "8h", 0, 0.1399, 0.9576]], "relaxed_in": "r²SCAN", "starting_structure": "a guess, made by putting other elements into a known structure and scaling its cell"}, "ground_state": {"method": "r²SCAN", "program": "our DFT code", "energy_above_hull_meV_per_atom": 141, "magnetic_order": "none"}, "notes_on_the_results": {"notes": ["The perfect crystal gains by a distortion that a defect or a carrier set off in another calculation, so it is probably unstable at 0 K, and these numbers are for the undistorted form.", "The band edges are HSE06's, by our DFT code, 4.2 eV apart. Aligned by the mean electrostatic potential, HSE06's valence-band top lies 0.81 eV below r²SCAN's, and its conduction-band bottom 0.21 eV above r²SCAN's, whose gap is 3.14 eV with the supercell's settings. Unless it is said below, a deep level stays put while those edges move, so its depth changes by that edge's shift.", "The defect's levels aren't settled, since at a charge of +1 the whole cell rearranged.", "The study goes on without counting those runs of the defect, so none of the numbers below is settled. As the Fermi level rises through the gap, the defect's charge goes from 0 to −1. (0/−1) lies 0.04 eV above the valence-band top and 4.13 eV below the conduction-band bottom. At a charge of 0 the hole has a wide orbital made of the band's own states, so that hole's energy is counted from the valence-band top, and moves with it from r²SCAN to HSE06.", "At a charge of −1, it has 10 O at 2.67 to 3.22 Å and 1 Al at 3.12 Å, where Ba had 10 O at 2.64 to 3.21 Å and 1 Al at 3.18 Å. At a charge of 0, with one unpaired electron and 54% of the atoms' spin on three O, it has 10 O at 2.65 to 3.23 Å and 1 Al at 3.10 Å, where Ba had 10 O at 2.64 to 3.21 Å and 1 Al at 3.18 Å.", "Formation energy, not settled: 0.14 eV with the Fermi level in mid-gap (2.18 eV at the valence-band top and −1.94 eV at the conduction-band bottom), under the conditions of growth that favour the defect most, with chemical potentials, counted from the elements at 0 K, of −1.86 eV for K and −4.57 eV for Ba, in equilibrium with O₂ gas at 1000 K and 1 bar, solid Ba₃Al₄O₉ (structure by analogy), solid Ba₄Al₂O₇ from the Materials Project and solid KAlO₂ from the Materials Project. Where the energy is below zero, the defect would form until it had moved the Fermi level. These energies put the crystal 141 meV per atom above its competing phases of other formulas, so it is taken as level with them, which narrows the chemical potentials' range or fixes them.", "At a charge of +1 at least one starting structure didn't settle, or rearranged the whole cell, and is left out. Not every starting structure settled in the search for a distortion that traps a hole at a charge of −1, so a lower state at a charge of 0 may have been missed.", "These further numbers aren't settled. Another state at a charge of +1 isn't counted, since the whole cell rearranged. If it is counted, then by r²SCAN's own states, at +1, 0 and −1, (+1/−1) lies 1.52 eV below the conduction-band bottom. The formation energy in mid-gap is then −0.99 eV, under the conditions of growth that favour the defect most. At a charge of 0 the search for a trapped hole found one that is bound by 1.98 eV, but its atoms hadn't come to rest. The distortion that traps the hole costs 1.12 eV, so that its light would peak at 1.06 eV.", "The remaining notes are on the crystal's structure and ground state.", "The crystal's relaxation began in space group Ima2 with 18 atoms in the primitive cell, and ended within 0.03 Å of the higher symmetry of space group Imma."]}, "run_times": {"this_property": ["Our DFT code, r²SCAN single point (18 atoms, 36 k-points): 5 s on 4 vCPUs (AMD EPYC).", "Our DFT code, HSE06 single point with band energies (18 atoms, 32 k-points, bands at 1 k-point): 53 s on 16 vCPUs (AMD EPYC).", "Our DFT code, r²SCAN single point with band energies (18 atoms, 75 k-points, bands at 4 k-points): 8 s on 4 vCPUs (AMD EPYC).", "Our DFT code, r²SCAN DFPT Γ-point phonons, permittivity and Born charges with their ground state (18 atoms, 36 k-points, further k-points of its own for the field's response): 25 s on 16 vCPUs (AMD EPYC).", "pydefect, finite-size charge corrections, 22 runs: 2 to 4 s each on 4 vCPUs, summing to 54 s.", "Its runs, timed or not, include those on the perfect crystal, and any on an element, but not those behind its hull of competing phases."]}}